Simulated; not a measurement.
{"formula": "Hf2N", "space_group": "Pnnm", "property": "optical response and colour of a metal", "method": {"name": "r²SCAN", "program": "dft", "known_error": "In our tests on 21 metals, its reflectance near 633 nm missed the measured one by 4 percentage points in the median, but by 19 to 28 in copper, TiN and AuAl₂, and in an earlier test by 38 in VN."}, "notes": ["The spectrum is that of independent particles, without local fields or spin–orbit coupling. The free electrons' damping isn't calculated, but taken as 0.1 eV. The transitions between bands are smeared by 0.1 eV, and their lifetimes, which would smooth peaks and dips, are left out.", "A reflectance is a flat surface's at normal incidence, and the colour is that of its mirror reflection in daylight. They and ε are means over polarisations. The film is free-standing and has that mean ε, and the sunlight is AM1.5G. The sphere is far smaller than the wavelength, and a value for a range is a mean over photon energy.", "The lowest plasmon is taken as the first energy at which ε₁ rises through zero with an ε₂ under 2, or under 5 if that zero is sharp. The strongest peak of energy loss can lie far higher. Over 8 eV ε₁ often grazes zero, so the plasmon can be many eV wide, and another zero could have counted. Its energy hasn't been tested against measurement."], "structure": {"cell": {"a": 5.185, "b": 5.489, "c": 3.229}, "sites": [["Hf", "4g", 0.2689, 0.3227, 0], ["N", "2a", 0, 0, 0]], "relaxed_in": "r²SCAN", "starting_structure": "a calculated one from the Open Quantum Materials Database"}, "values": {"unscreened_plasma_energy_of_free_electrons_eV": 4.0, "least_unscreened_plasma_energy_over_polarisations_eV": 3.31, "polarisation_of_plasmon_and_onset": "along c", "lowest_plasmon_eV": 17.37, "interband_onset_eV": null, "reflectance_percent": {"450 nm": 39, "550 nm": 40, "633 nm": 47, "650 nm": 48}, "permittivity_at_633_nm": {"ε1": 0.5, "ε2": 14}, "interband_ε2": {"0.5 eV": 17, "0.75 eV": 22, "1 eV": 25, "1.25 eV": 22, "1.5 eV": 19, "2 eV": 14, "3 eV": 11, "5 eV": 7.5}, "colour_CIELAB": {"L*": 70, "a*": 6, "b*": 3, "C*": 7}, "sunlight_absorbed_by_an_opaque_piece_percent": 50, "daylight_through_a_10_nm_film_percent": 37, "width_of_hyperbolic_range_eV": 0.0, "absorption_of_a_small_sphere_in_water_um2_per_um3": {"400 to 700 nm": 17, "700 to 1350 nm": 6.9}, "mean_interband_ε2_from_800_to_2500_nm": 22}, "ground_state": {"method": "r²SCAN", "program": "dft", "energy_above_hull_meV_per_atom": 5, "magnetic_order": "none"}, "notes_on_the_results": {"notes": ["The DFT code found the electrons' ground state again for the spectrum, with its own PAW datasets, at the structure that an earlier build had relaxed. The spectrum's ε₁ includes, at each photon energy, the part from the empty bands above those that are summed, and from the atoms' cores where their datasets allow that.", "The free electrons' plasma energy is 4.00 eV (3.4 along a, 3.3 along b and 5.0 along c). The plasmon is given for light polarised along c, where the crystal conducts best. That polarisation's ε₁ first rises through zero at 2.16 eV, but with an ε₂ of 8.4 that is too damped to count as a plasmon. The lowest zero that is sharp, or has little loss, is the plasmon at 17.37 eV.", "Up to 8 eV, the mean ε₂ of the transitions between bands has local peaks of 25 at 1.0 eV and 9.1 at 7.0 eV. For light polarised along c, the ε₂ of the transitions between bands is already over 1 at 0.3 eV, the lowest energy that is looked at, so no onset is given. A clear window, in which it stays under 1 just above the plasmon, is looked for only where the plasmon lies under 5 eV.", "At 633 nm, by axis, ε is 0.71 + 14i along a, 1.8 + 19i along b and −1.0 + 10i along c. Depending on the polarisation, it reflects 47% along a, 51% along b and 44% along c, a contrast of 7 points.", "The absorption of a small sphere of it in water has no strong, clear peak between 0.5 and 5 eV, but rises to 44 μm² per μm³ by 5 eV. The sphere's plasmon needs ε₁ near −3.5 and a small ε₂.", "From 0.53 eV to 2.15 eV, ε₁ is negative for one polarisation and positive for another, and that is the widest of several such stretches. But to count as hyperbolic it has to be larger in size than ε₂ in both, and no such range is 0.05 eV wide. Within that stretch it comes nearest at 0.81 eV, where ε is 7.0 + 30i along a, 13 + 30i along b and −18 + 18i along c.", "ε₁ only grazes zero at the plasmon of 17.37 eV, so a small change in ε₁ would remove that crossing. At energies just above the plasmon it stays under 0.01, and it turns negative again at 17.55 eV. Its widest positive stretch after that is from 20.12 eV to the spectrum's end, at 24.00 eV."]}, "run_times": {"this_property": ["r²SCAN single point with independent-particle optics (6 atoms, 648 k-points, 50 empty bands, k·p interpolation between 324 of the k-points): 1.7 min on 16 vCPUs (Intel Xeon)."]}}